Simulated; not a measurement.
{"formula": "Ti6Fe5Pt", "space_group": "Cmmm", "property": "magnetic ground state among collinear orders", "method": {"name": "r²SCAN", "program": "dft", "known_error": "On metals of V to Ni other than oxides and halides in our tests, it told rightly whether a magnet has a net moment or is an antiferromagnet in 82 of 96, made strong magnets' net moments 14% too large on average, and gave moments to 13 of 22 that have no magnetic order. Its competing phases and elements may have used any of our builds. Put on one zero, their energies agreed within 0.13 meV per atom in nine of ten, but about one magnetic run in fifty ended in another state."}, "notes": ["The moments are spins alone, and a site's is that within a sphere whose radius is about 0.4 of its atom's shortest bond.", "A label such as Ti1 counts that element's sites, in the structure's order.", "The values with spin–orbit coupling rest on a further run, with no atom moved and the spins started along c. All the others leave it out.", "Moments that are too large can reverse the polarisation's sign, as they do in iron.", "r²SCAN puts the magnetic metals Cr, Fe and Co too low in energy beside many of their compounds, so one that has been made can seem unstable, most of all where that element is among its competing phases.", "In our tests r²SCAN made most magnetic metals' net moments too large, a few by over half. A weak moment can be several times too large, and even a large one may not be real."], "caution": "Some of these results are doubtful; see the notes after them.", "values": {"magnetic_order": "ferrimagnetic", "kind_of_order_is_decided_in_this_method": true, "net_moment_μB_per_formula_unit": 2.63, "magnetisation_T": 0.18, "site_moments_μB": {"Ti1": -0.68, "Ti2": -0.74, "Fe1": 1.84, "Fe2": 1.78, "Fe3": 1.92, "Pt": 0.13}, "spin_polarisation_at_fermi_level_percent": -5, "with_spin_orbit": {"sizes_of_spin_moments_μB": {"Ti": 0.71, "Fe": {"from": 1.63, "to": 1.8}}, "net_spin_moment_μB_per_formula_unit": 2.02}, "without_it_on_the_same_k_points": {"sizes_of_spin_moments_μB": {"Ti": 0.71, "Fe": {"from": 1.63, "to": 1.79}}, "net_spin_moment_μB_per_formula_unit": 1.97}, "list_of_orders": [{"order": "the ground state's order (spins opposed in all of the Fe2–Ti2 pairs at 2.56 Å, all of the Fe2–Ti1 pairs at 2.57 Å, all of the Fe2–Ti2 pairs at 2.61 Å and none of the Fe1–Fe2 pairs at 3.02 Å)", "energy_meV_per_magnetic_atom": 0}, {"order": "spins opposed in all of the Fe2–Ti1 pairs at 2.57 Å and none of the Fe1–Fe2 pairs at 3.02 Å (0.2 μB on only 1/3 of the Ti and 1.2 to 1.6 μB on Fe)", "energy_meV_per_magnetic_atom": 67}, {"order": "spins opposed in none of the Fe2–Ti2 pairs at 2.56 Å, all of the Fe2–Ti1 pairs at 2.57 Å, all of the Fe2–Ti2 pairs at 2.61 Å and none of the Fe1–Fe2 pairs at 3.02 Å (0.2 to 0.5 μB on Ti and 1.0 to 1.6 μB on Fe)", "energy_meV_per_magnetic_atom": 98}]}, "structure": {"cell": {"a": 4.281, "b": 12.81, "c": 6.055}, "sites": [["Ti", "4k", 0, 0, 0.2382], ["Ti", "8n", 0, 0.3287, 0.246], ["Fe", "2b", 0.5, 0, 0], ["Fe", "4i", 0, 0.1659, 0], ["Fe", "4j", 0, 0.1657, 0.5], ["Pt", "2c", 0.5, 0, 0.5]], "relaxed_in": "r²SCAN", "starting_structure": "a calculated one from the Alexandria database"}, "ground_state": {"method": "r²SCAN", "program": "dft", "energy_above_hull_meV_per_atom": 17}, "notes_on_the_results": {"notes": ["By their coarse meshes of k-points, the list's energies can be several meV off.", "The polarisation is averaged over about 0.1 eV, and is negative since it favours the minority spin.", "This is the lowest state found from 92 collinear starts. The list's distances and energies, per Fe, are from rougher runs with fewer k-points, on the structure relaxed from parallel spins. Some spins of a parallel start turned over by themselves, so there is no relaxed parallel state to compare with. The list leaves out further states, from +125 up."]}}